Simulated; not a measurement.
{"formula": "Mn2Pd2PtCu2", "space_group": "C2/m", "property": "relaxed structure and formation energy", "method": {"name": "r²SCAN", "program": "dft", "known_error": "On magnetic metals in our tests, it missed measured formation enthalpies by 0.08 eV per atom and volumes by 2% on average. Its competing phases and elements may have used any of our builds. Put on one zero, their energies agreed within 0.13 meV per atom in nine of ten, but about one magnetic run in fifty ended in another state."}, "notes": ["A learned potential took the relaxation's first steps, and DFT finished it. No distortion of lower symmetry was looked for, except any that an order of spins or orbitals brings, so the crystal may be unstable against one.", "The values with spin–orbit coupling rest on a further run, with no atom moved and the spins started along c. All the others leave it out.", "The hull is built from a list of measured and predicted phases of these elements, in the same method. Most of those were relaxed by a learned potential and then loosely by DFT, which in a few left the potential's cell as it was.", "In our tests the cohesive energies of 22 transition metals missed by 0.4 eV per atom on average, and a compound carries its elements' errors in proportion.", "The states at the Fermi level are averaged over about 0.1 eV.", "Our list of phases has no other structure of this formula, so none was compared.", "r²SCAN can give a metal moments that are too large, or that the real one lacks, and can choose the wrong order."], "values": {"formation_energy_eV_per_atom": -0.365, "energy_above_hull_meV_per_atom": 66, "cohesive_energy_eV_per_atom": 4.38, "band_gap_eV": 0.0, "states_at_fermi_level_per_eV_per_atom": 0.43, "unenhanced_sommerfeld_coefficient_mJ_per_K2_per_mol_of_atoms": 1.01, "density_g_per_cm3": 10.97, "volume_Å3_per_atom": 13.95, "magnetic_order": "antiferromagnetic", "kind_of_order_is_decided_in_this_method": true, "net_moment_μB_per_formula_unit": 0.0, "formation_energy_with_spin_orbit_eV_per_atom": -0.355, "band_gap_with_spin_orbit_eV": 0.0, "states_at_fermi_level_with_spin_orbit_per_eV_per_atom": 0.45, "dimensions_of_bonding": 3, "is_polar": false, "nearest_neighbours_Å": {"Cu–Cu": 2.54, "Pd–Cu": 2.6, "Mn–Cu": 2.64, "Mn–Pt": 2.68}, "neighbours": {"Mn": "3 Cu (1 at 2.64 and 2 at 2.72 Å), 4 Pd (2 at 2.65, 1 at 2.68 and 1 at 2.73 Å), 3 Pt (2 at 2.68 and 1 at 2.73 Å) and 2 Mn at 2.87 Å [cuboctahedron]", "Pd": "5 Cu (1 at 2.60, 2 at 2.67 and 2 at 2.72 Å), 4 Mn (2 at 2.65, 1 at 2.68 and 1 at 2.73 Å), 1 Pd at 2.71 Å and 2 Pt at 2.80 Å [cuboctahedron]", "Pt": "6 Mn (4 at 2.68 and 2 at 2.73 Å), 2 Cu at 2.69 Å and 4 Pd at 2.80 Å [cuboctahedron]", "Cu": "3 Cu (1 at 2.54 and 2 at 2.75 Å), 5 Pd (1 at 2.60, 2 at 2.67 and 2 at 2.72 Å), 3 Mn (1 at 2.64 and 2 at 2.72 Å) and 1 Pt at 2.69 Å [cuboctahedron]"}, "shortest_distances_of_other_pairs_Å": {"Pt–Pt": 3.92}, "lowest_mixture_of_other_formulas": [{"formula": "MnPd2Cu", "space_group": "P4/mmm", "share_of_atoms": 0.286, "formation_energy_eV_per_atom": -0.364, "structure_is_from": "OQMD"}, {"formula": "Mn2PdPt", "space_group": "I4/mmm", "share_of_atoms": 0.286, "formation_energy_eV_per_atom": -0.663, "structure_is_from": "the Materials Project"}, {"formula": "PdCu3", "space_group": "P4/mmm", "share_of_atoms": 0.286, "formation_energy_eV_per_atom": -0.102, "structure_is_from": "the Materials Project"}, {"formula": "MnPt", "space_group": "P4/mmm", "share_of_atoms": 0.143, "formation_energy_eV_per_atom": -0.76, "structure_is_from": "the Materials Project"}], "energy_above_that_mixture_meV_per_atom": 66}, "structure": {"cell": {"a": 8.291, "b": 3.92, "c": 6.09, "beta": 99.4}, "sites": [["Mn", "4i", 0.2921, 0, 0.8464], ["Pd", "4i", 0.4161, 0, 0.2897], ["Pt", "2a", 0, 0, 0], ["Cu", "4i", 0.1366, 0, 0.4318]], "relaxed_in": "r²SCAN", "before_relaxation": {"source": "a calculated one from the Alexandria database", "space_group": "C2/m", "cell": {"a": 8.265, "b": 3.975, "c": 6.204, "beta": 101.47}, "sites": [["Mn", "4i", 0.2926, 0, 0.8422], ["Pd", "4i", 0.4158, 0, 0.2848], ["Pt", "2a", 0, 0, 0], ["Cu", "4i", 0.1378, 0, 0.4321]]}}, "notes_on_the_results": {"notes": ["The formation energy is relative to antiferromagnetic δ-Mn (lower in r²SCAN than its usual form), fcc Pd (ferromagnetic in r²SCAN, unlike the real metal; the moments lower that metal by about 10 meV per Pd atom), fcc Pt and fcc Cu."]}, "run_times": {"relaxation_and_ground_state": ["The learned potential PET-OMat, first guess at the structure, which DFT may not use (7 atoms): 8 s on 4 vCPUs (AMD EPYC).", "r²SCAN single point (7 atoms, 100 k-points, spin-polarised): 10 s on 4 vCPUs (AMD EPYC).", "r²SCAN single point, 18 runs (spin-polarised): from 8 s (7 atoms, 480 k-points, light settings) to 32 s (14 atoms, 288 k-points, light settings) on 16 vCPUs (AMD EPYC), summing to 5.5 min.", "r²SCAN relaxation, 5 runs (spin-polarised): from 19 s (7 atoms, 400 k-points, 5 steps) to 42 s (14 atoms, 480 k-points, 5 steps) on 16 vCPUs (AMD EPYC), summing to 2.5 min.", "r²SCAN single point with band energies (14 atoms, 480 k-points, bands at 314 k-points, spin-polarised): 89 s on 16 vCPUs (AMD EPYC).", "r²SCAN single point with density of states (14 atoms, 108 k-points, 864-point k-mesh for the density of states, spin-polarised): 37 s on 16 vCPUs (AMD EPYC).", "r²SCAN+SOC single point with density of states (14 atoms, 108 k-points, 864-point k-mesh for the density of states): 2.0 min on 16 vCPUs (AMD EPYC).", "Together these used 3.3 vCPU-hours."]}}